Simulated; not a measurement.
{"formula": "LaPd2SbAs", "space_group": "P4/nmm", "property": "orbital make-up of the electronic states", "method": {"name": "r²SCAN, with Löwdin's projections of the states", "program": "our DFT code", "known_error": "In our tests on 61 crystals, our DFT code and VASP agreed within 0.05 eV on a centre and 1 point on a share nine times in ten, but another choice of orbitals often changes a share by 10 to 60% of itself, and typically moves a centre by 0.1 eV, or by 0.3 for an early metal's d and 0.7 for a metal's p."}, "notes": ["Our DFT code projects the states on free atoms' orbitals, made orthogonal by Löwdin's method, and our own script averages over energy, so counts and shares are approximate.", "A shell's centre is the mean energy of the middle 80% of its filled states, over all its element's atoms, and its marks are the means around their 10% and 90% points. Its count includes its share of the bonds, so a formally empty shell has one too.", "Energies are from the Fermi level, and states are counted down to −12 eV, or −17 for La 5d, Sb 5s, Sb 5p, As 4s and As 4p. A shell may have gaps between its marks, so its centre is a mean and needn't be a level. Weight in a distant band can pull a mark far out, and the centre too.", "Densities of states are of both spins, and are converged to about 5%, except beside narrow peaks and in dips. Those at the Fermi level are averaged over about 0.1 eV, so beside a steep edge they take in its tail.", "The rest of the states lies in shells that aren't named, such as most elements' outer s, or in no orbital, as between the atoms. Most metals' empty p shells aren't projected on, so their neighbours' counts and shares take in part of that weight.", "The d shell of La is wide enough to take in part of the neighbours' states, so its weight in the filled states and at the Fermi level can be too high.", "The f shell of La is empty in the free atom, so its count is mixed in from other states, and its weight in the filled states and at the Fermi level depends much on the projection.", "These states are calculated without spin–orbit coupling, which would split Sb 5p."], "structure": {"origin_choice": 2, "cell": {"a": 4.594, "c": 10.114}, "sites": [["La", "2c", 0.25, 0.25, 0.2636], ["Pd", "2a", 0.75, 0.25, 0], ["Pd", "2c", 0.25, 0.25, 0.6038], ["Sb", "2c", 0.25, 0.25, 0.8643], ["As", "2b", 0.75, 0.25, 0.5]], "relaxed_in": "r²SCAN", "starting_structure": "a calculated one from the Open Quantum Materials Database"}, "values": {"filled_shells": {"La 5d": {"electrons_per_atom": 2.1, "centre_eV": -2.66, "lower_mark_eV": null, "upper_mark_eV": -0.5}, "La 4f": {"electrons_per_atom": 0.2, "centre_eV": -1.86, "lower_mark_eV": -5.2, "upper_mark_eV": -0.2}, "Pd 4d": {"electrons_per_atom": 9.3, "centre_eV": -3.58, "lower_mark_eV": -5.3, "upper_mark_eV": -1.8}, "Sb 5s": {"electrons_per_atom": 1.5, "centre_eV": -10.1, "lower_mark_eV": -10.7, "upper_mark_eV": -5.5}, "Sb 5p": {"electrons_per_atom": 3.5, "centre_eV": -3.47, "lower_mark_eV": -5.3, "upper_mark_eV": -0.7}, "As 4s": {"electrons_per_atom": 1.6, "centre_eV": -11.39, "lower_mark_eV": -12.7, "upper_mark_eV": -4.6}, "As 4p": {"electrons_per_atom": 3.5, "centre_eV": -3.84, "lower_mark_eV": -6.2, "upper_mark_eV": -1.0}}, "states_at_the_fermi_level_per_eV_per_atom": 0.32, "mean_states_per_eV_per_atom_in_ranges_from_the_fermi_level": {"−1.5 to 0 eV": 0.53, "−0.3 to 0 eV": 0.34, "0 to 0.3 eV": 0.34, "0 to 1.5 eV": 0.39}, "shares_at_the_fermi_level_percent": {"Pd 4d": 28, "Sb 5p": 24, "La 5d": 20, "As 4p": 14, "La 4f": 6, "As 4s": 2, "Sb 5s": 2, "the rest": 5}, "states_at_the_fermi_level_per_eV_per_atom_of_its_element": {"La 5d": 0.32, "La 4f": 0.095, "Pd 4d": 0.22, "Sb 5s": 0.024, "Sb 5p": 0.38, "As 4s": 0.026, "As 4p": 0.22}}, "ground_state": {"method": "r²SCAN", "program": "our DFT code", "energy_above_hull_meV_per_atom": 0, "magnetic_order": "none"}, "notes_on_the_results": {"notes": ["Part of La 5d lies far down, among the s bands, which pull its lower mark down to −8.2 eV, so that isn't given as a value.", "Within 1.5 eV of the Fermi level the density of states, per eV and atom and averaged over about 0.1 eV, is highest (0.70) at −1.20 eV. Within 1.5 eV of the Fermi level it is lowest (0.28) at +1.00 eV."]}, "run_times": {"this_property": ["Our DFT code, r²SCAN single point with density of states (10 atoms, 256 k-points, 1,372-point k-mesh for the density of states): 20 s on 16 vCPUs (AMD EPYC)."]}}